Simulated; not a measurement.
{"formula": "Ca2NiAsO6", "space_group": "P2_1/m", "property": "altermagnetism and spin splitting", "method": {"name": "r²SCAN+U (U = 2.4 eV on Ni)", "program": "dft", "known_error": "Its classing of a given order agreed with a second analysis for all 137 antiferromagnets in our tests, so it is as sure as the calculated order and structure."}, "notes": ["The remaining notes are on the crystal's structure and ground state.", "In our tests on oxides, the gap in r²SCAN with a U missed measured ones by 0.5 eV on average, and was about as often too wide as too narrow.", "r²SCAN+U can choose the wrong magnetic order, or give one to a crystal that really has none."], "structure": {"cell": {"a": 5.29, "b": 7.393, "c": 5.397, "beta": 87.91}, "sites": [["Ca", "2e", 0.0108, 0.25, 0.5564], ["Ca", "2e", 0.4919, 0.25, 0.0428], ["Ni", "2a", 0, 0, 0], ["As", "2d", 0.5, 0, 0.5], ["O", "2e", 0.5824, 0.25, 0.4826], ["O", "2e", 0.9258, 0.25, 0.9848], ["O", "4f", 0.2303, 0.0366, 0.3122], ["O", "4f", 0.3052, 0.0393, 0.7842]], "relaxed_in": "r²SCAN+U (U = 2.4 eV on Ni)", "starting_structure": "a calculated one from the Open Quantum Materials Database"}, "values": {"is_altermagnet": false, "largest_spin_moment_within_a_sphere_μB": 1.22, "best_other_order_less_best_altermagnet_meV_per_magnetic_atom": -62}, "ground_state": {"method": "r²SCAN+U", "program": "dft", "energy_above_hull_meV_per_atom": 134, "magnetic_order": "antiferromagnetic"}, "notes_on_the_results": {"notes": ["In the calculated order, spins are parallel out to 3.70 Å, and opposed in all of the Ni–Ni pairs at 5.29 Å and in all at 5.40 Å. The real crystal's pattern can be another.", "It isn't an altermagnet, since a translation takes one spin's atoms to the other's, which makes the two spins' bands the same at every k-point. Of the orders that were searched, the best altermagnet lies 62 meV per Ni higher. That compares the best order of each sort on the structure and k-points of the search's rougher runs, and so leaves out what each gains by relaxing."]}}